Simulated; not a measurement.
{"subject": "Diffusion of P along the coincidence interface of Ir(111) with β-Si3N4(0001)", "series": ["Solutes and the host's own atoms diffusing along the coincidence interface of Ir(111) with β-Si3N4(0001), in which the moving element changes", "Diffusion of P along interfaces of Ir (fcc), in which the liner or cap changes"], "method": "Plane-wave PAW r²SCAN, at a cutoff of 570 eV, with no spin–orbit coupling, zero-point energy, tunnelling or entropy. The periodic cell has 293 sites and one defect, 13.6 Å from its images. Its size is fixed, as are the atoms at its second interface, 10.9 Å away through the Ir and 12.0 Å on the other side. The perfect crystal's cell has 108 sites, and meshes that are about as dense. A learned potential proposed the defect's forms and the hops between them, some of several atoms at once, from 4.4 Å into the Ir, where heights are negative, to 1.0 Å beyond the interface. The guest wasn't tried on the sites of the Si3N4 or inside that, where it may lie lower. An optimiser of ours then relaxed on r²SCAN's forces the forms that might be lowest, and the forms and saddles of the lowest routes, aiming at 0.03 eV/Å, on 2 k-points and with a Gaussian smearing of 0.25 eV. Those runs had no spin. It passed by those of the host's hops that the potential, corrected by the case's DFT results, put about 0.3 eV or more under their route's top. For some lesser hop it found only a path that stays under the route's top, and no saddle. Hops in which atoms pass from site to site in a ring round the cell were left out. Each relaxed hop was traced from end to end, in steps that move no atom by more than about 1 Å, so a short one may have no points but its ends and its top. No frequencies were calculated. Each energy is a single point on 16 k-points, with a search for lower electronic states, extrapolated from a smearing of 0.15 eV. There the program solves a few k-points and interpolates to the rest, and the search's trials take a coarser mesh. The other methods are such single points on r²SCAN's deciding structures, on 16 k-points, scaled to their own volume of Ir: PBEsol (480 eV, lengths × 0.9959) and RPBE (480 eV, lengths × 1.011). Lengths, charges and moments are r²SCAN's. A route is a chain of hops that carries P on without end, at least partly along the named direction, and its migration barrier is its highest point over that defect's lowest form. A guest and its vacancy or extra atom travel together, within about half the cell's width, so routes on which they part are left out. Each activation energy counts from the lowest state in its own cell, so where the interface binds the mover it can have a higher one than the crystal and still carry more. An activation energy adds the cost of forming that defect from the lowest state of P in the same cell, with the host's atoms taken from or given to the perfect crystal.", "known_errors": "In random cases without a gap, a second search, twice as hard and on another potential, changed the easiest direction's value by 0.03 eV on average (2% of the mean value), and by over 0.1 eV in 4 of 32, and the other direction's by 0.02 eV on average (1% of the mean value), and by over 0.1 eV in 3 of 32. In tests, mostly of metals' grain boundaries, a new search in a cell of about twice the area changed the easiest direction's value by 0.15 eV on average (8% of the mean value), and by over 0.1 eV in 7 of 12, and the other direction's by 0.13 eV on average (6% of the mean value), and by over 0.1 eV in 3 of 11. One ordered boundary or interface at 0 K isn't a real one, which is more disordered and has many routes.", "lab_check": "This sort missed its lab check, of activation energies along wires' interfaces. Differences between liners or caps were off by 0.39 eV, or 128% of their measured size. Real liners and caps are often amorphous, and ours are crystals.", "clean_interface": {"method": "r²SCAN", "surface_cells_of_wire_and_partner": [25, 3], "angle_between_their_shortest_lattice_vectors_deg": 30.0, "wire_strain_percent": 0, "partner_principal_strains_percent": [3.2, 3.2], "wire_thickness_A": 10.9, "partner_thickness_A": 12.0, "wire_atoms_in_a_full_layer": 25, "wire_atoms_added_at_the_interface": 0, "wires_outer_layers": [{"atoms": 25, "spacing_from_the_partners_first_layer_A": 2.03}], "pairs_across_the_interface": {"Ir-N": {"shortest_A": 2.04, "within_2.54_A": {"pairs_per_nm2": 9.4, "mean_A": 2.15}}, "Ir-Si": {"shortest_A": 2.26, "within_3.02_A": {"pairs_per_nm2": 13.7, "mean_A": 2.55}}}, "work_of_parting_one_layer_within_the_wire_J_m2": 4.24, "found_by": "learned potentials' searches over translations and the number of the wire's atoms, with the lowest forms relaxed in r²SCAN. The orientation and termination were chosen, and the interface was kept sharp."}, "in_the_perfect_crystal": [{"defect": "P on a site", "searched": {"PET-MAD": {"starts": 5, "forms": 1}, "r²SCAN": {"forms": 1}}, "forms": [{"form": "A", "P": {"neighbours_A": {"Ir": [2.43, 2.43, 2.43, 2.44]}, "next_atom_beyond_those_A": 2.73, "Voronoi_volume_A3": 14.0, "from_the_nearest_Ir_site_A": 0.44, "Bader_charge_e": 0.17}, "over_the_lowest_form_eV": {"r²SCAN": 0.0}}], "lowest_form_over_the_lowest_state_of_P_here_eV": {"r²SCAN": 0.0, "PBEsol": 0.0, "RPBE": 0.0}}, {"defect": "P in place of Ir, with one Ir vacancy", "searched": {"PET-MAD": {"starts": 20, "forms": 5, "paths": 14}, "r²SCAN": {"forms": 1, "paths": 1}}, "forms": [{"form": "A", "P": {"neighbours_A": {"Ir": [2.29, 2.29, 2.29, 2.29]}, "next_atom_beyond_those_A": 3.05, "Voronoi_volume_A3": 16.6, "from_the_nearest_Ir_site_A": 1.36, "Bader_charge_e": 0.39}, "emptiest_Ir_site_before_it_was_emptied": {"neighbours_A": {"Ir": [2.72, 2.72, 2.72, 2.72, 2.72, 2.72, 2.72, 2.72, 2.72, 2.72, 2.72, 2.72]}, "next_atom_beyond_those_A": 3.84, "Voronoi_volume_A3": 14.2}, "nearest_atom_to_that_site_now_A": 1.36, "P_to_that_A": 1.36, "over_the_lowest_form_eV": {"r²SCAN": 0.0}}], "lowest_form_over_the_lowest_state_of_P_here_eV": {"r²SCAN": 0.58, "PBEsol": 1.0, "RPBE": 0.66}, "main_hops": [{"hop": 1, "between_forms": ["A", "A"], "atoms_that_move_A": [["Ir", 2.6], ["P", 1.36]], "P_at_the_top": {"neighbours_A": {"Ir": [2.22, 2.35, 2.35, 2.35, 2.35]}, "next_atom_beyond_those_A": 2.78, "Voronoi_volume_A3": 12.6, "Bader_charge_e": 0.3}, "top_over_its_two_ends_eV": {"r²SCAN": [1.55, 1.55]}, "top_over_the_lowest_form_eV": {"r²SCAN": 1.55}}], "lowest_route_in_any_direction": {"hops_in_a_repeat": 2, "repeat_A": 2.72, "highest_hop": 1, "migration_barrier_eV": {"r²SCAN": 1.55, "PBEsol": 1.59, "RPBE": 1.4}}}, {"defect": "P as an interstitial, or on a site beside an interstitial Ir atom", "not_calculated": "The learned potential put this defect's forms, and any routes that it found, over 1 eV above another's."}], "at_the_interface": [{"defect": "P on a site", "searched": {"PET-MAD": {"starts": 66, "forms": 50}, "r²SCAN": {"forms": 5}}, "forms": [{"form": "A", "P": {"height_A": -0.36, "neighbours_A": {"N": [1.68]}, "next_atom_beyond_those_A": 2.32, "Voronoi_volume_A3": 14.2, "from_the_nearest_Ir_site_A": 0.72, "Bader_charge_e": 1.0}, "over_the_lowest_form_eV": {"r²SCAN": 0.0}}, {"form": "B", "P": {"height_A": -1.23, "neighbours_A": {"Ir": [2.32, 2.4, 2.44, 2.44, 2.46, 2.72, 2.76]}, "next_atom_beyond_those_A": 3.24, "Voronoi_volume_A3": 15.6, "from_the_nearest_Ir_site_A": 0.45, "Bader_charge_e": 0.16}, "over_the_lowest_form_eV": {"r²SCAN": 0.09}}], "lowest_form_over_the_lowest_state_of_P_here_eV": {"r²SCAN": 0.21, "PBEsol": 0.41, "RPBE": 0.16}}, {"defect": "P in place of Ir, with one Ir vacancy", "searched": {"PET-MAD": {"starts": 422, "forms": 498, "paths": 479}, "r²SCAN": {"forms": 43, "paths": 21, "further_tops_looked_at": 17}}, "forms": [{"form": "A", "P": {"height_A": -0.4, "neighbours_A": {"N": [1.65]}, "next_atom_beyond_those_A": 2.2, "Voronoi_volume_A3": 11.9, "from_the_nearest_Ir_site_A": 0.86, "Bader_charge_e": 1.13}, "emptiest_Ir_site_before_it_was_emptied": {"height_A": -1.27, "neighbours_A": {"Si": [2.26], "Ir": [2.55, 2.6, 2.64, 2.66, 2.67, 2.67, 2.68, 2.74, 2.85], "N": [2.89, 2.95]}, "next_atom_beyond_those_A": 3.65, "Voronoi_volume_A3": 13.4}, "nearest_atom_to_that_site_now_A": 1.7, "P_to_that_A": 3.38, "host_atoms_well_off_their_sites": 1, "over_the_lowest_form_eV": {"r²SCAN": 0.0}}, {"form": "B", "P": {"height_A": -0.53, "neighbours_A": {"N": [1.69]}, "next_atom_beyond_those_A": 2.29, "Voronoi_volume_A3": 15.1, "from_the_nearest_Ir_site_A": 0.72, "Bader_charge_e": 0.97}, "emptiest_Ir_site_before_it_was_emptied": {"height_A": -1.05, "neighbours_A": {"N": [2.25, 3.08], "Si": [2.55, 2.7], "Ir": [2.67, 2.67, 2.7, 2.7, 2.72, 2.74, 2.77, 2.79, 2.83]}, "next_atom_beyond_those_A": 3.4, "Voronoi_volume_A3": 13.7}, "nearest_atom_to_that_site_now_A": 2.07, "P_to_that_A": 2.34, "over_the_lowest_form_eV": {"r²SCAN": 0.42}}, {"form": "C", "P": {"height_A": -0.24, "neighbours_A": {"N": [1.66]}, "next_atom_beyond_those_A": 2.18, "Voronoi_volume_A3": 17.8, "from_the_nearest_Ir_site_A": 1.22, "Bader_charge_e": 1.17}, "emptiest_Ir_site_before_it_was_emptied": {"height_A": -1.15, "neighbours_A": {"Ir": [2.61, 2.63, 2.65, 2.67, 2.67, 2.67, 2.68, 2.74, 2.75]}, "next_atom_beyond_those_A": 3.11, "Voronoi_volume_A3": 16.7}, "nearest_atom_to_that_site_now_A": 1.93, "P_to_that_A": 1.93, "over_the_lowest_form_eV": {"r²SCAN": 0.72}}, {"form": "D", "P": {"height_A": -0.27, "neighbours_A": {"N": [1.65]}, "next_atom_beyond_those_A": 2.18, "Voronoi_volume_A3": 13.0, "from_the_nearest_Ir_site_A": 0.89, "Bader_charge_e": 1.16}, "emptiest_Ir_site_before_it_was_emptied": {"height_A": -0.79, "neighbours_A": {"N": [2.12], "Si": [2.33]}, "next_atom_beyond_those_A": 2.63, "Voronoi_volume_A3": 14.1}, "nearest_atom_to_that_site_now_A": 2.15, "P_to_that_A": 3.34, "host_atoms_well_off_their_sites": 1, "over_the_lowest_form_eV": {"r²SCAN": 1.86}}, {"form": "E", "P": {"height_A": -0.45, "neighbours_A": {"N": [1.68]}, "next_atom_beyond_those_A": 2.27, "Voronoi_volume_A3": 14.0, "from_the_nearest_Ir_site_A": 0.69, "Bader_charge_e": 0.96}, "emptiest_Ir_site_before_it_was_emptied": {"height_A": -1.1, "neighbours_A": {"Si": [2.38], "Ir": [2.64, 2.66, 2.67, 2.67, 2.69, 2.7, 2.7, 2.74, 2.85]}, "next_atom_beyond_those_A": 3.22, "Voronoi_volume_A3": 14.6}, "nearest_atom_to_that_site_now_A": 2.34, "P_to_that_A": 3.01, "over_the_lowest_form_eV": {"r²SCAN": 2.49}}], "lowest_form_over_the_lowest_state_of_P_here_eV": {"r²SCAN": 0.04, "PBEsol": 0.25, "RPBE": 0.01}, "main_hops": [{"hop": 1, "between_forms": ["one that isn't listed", "one that isn't listed"], "atoms_that_move_A": [["Ir", 2.12], ["P", 0.83]], "P_at_the_top": {"height_A": -1.43, "neighbours_A": {"Ir": [2.23, 2.32, 2.39, 2.44, 2.46, 2.48]}, "next_atom_beyond_those_A": 2.88, "Voronoi_volume_A3": 13.5, "Bader_charge_e": 0.22}, "top_over_the_lowest_form_eV": {"r²SCAN": 2.7}}, {"hop": 2, "between_forms": ["D", "C"], "atoms_that_move_A": [["Ir", 2.34], ["Ir", 1.48], ["P", 1.14]], "P_at_the_top": {"height_A": -0.34, "neighbours_A": {"N": [1.68]}, "next_atom_beyond_those_A": 2.32, "Voronoi_volume_A3": 12.8, "Bader_charge_e": 0.99}, "top_over_its_two_ends_eV": {"r²SCAN": [0.89, 2.02]}, "top_over_the_lowest_form_eV": {"r²SCAN": 2.75}}, {"hop": 3, "between_forms": ["B", "E"], "atoms_that_move_A": [["Ir", 2.18]], "Ir_at_the_top": {"height_A": -1.05, "neighbours_A": {"P": [2.29], "N": [2.29], "Si": [2.3]}, "next_atom_beyond_those_A": 2.56, "Voronoi_volume_A3": 17.0, "Bader_charge_e": -0.35}, "top_over_its_two_ends_eV": {"r²SCAN": [2.37, 0.29]}, "top_over_the_lowest_form_eV": {"r²SCAN": 2.78}}], "lowest_route_along_[-101]": {"hops_in_a_repeat": 33, "repeat_A": {"[-101]": 6.8, "[1-21]": 11.77}, "highest_hop": 3, "migration_barrier_eV": {"r²SCAN": 2.78, "PBEsol": 3.05, "RPBE": 2.51}}, "lowest_route_along_[1-21]": {"hops_in_a_repeat": 33, "repeat_A": {"[-101]": 6.8, "[1-21]": 11.77}, "highest_hop": 3, "migration_barrier_eV": {"r²SCAN": 2.78, "PBEsol": 3.05, "RPBE": 2.51}}}, {"defect": "P as an interstitial, or on a site beside an interstitial Ir atom", "searched": {"PET-MAD": {"starts": 320, "forms": 158, "paths": 907}, "r²SCAN": {"forms": 25, "paths": 16, "further_tops_looked_at": 19}}, "forms": [{"form": "A", "P": {"height_A": 0.56, "neighbours_A": {"N": [1.64, 1.68]}, "next_atom_beyond_those_A": 2.17, "Voronoi_volume_A3": 11.4, "from_the_nearest_Ir_site_A": 2.01, "Bader_charge_e": 1.99}, "host_atoms_well_off_their_sites": 2, "over_the_lowest_form_eV": {"r²SCAN": 0.0}}, {"form": "B", "P": {"height_A": 0.58, "neighbours_A": {"Ir": [2.24, 2.29, 2.34]}, "next_atom_beyond_those_A": 2.6, "Voronoi_volume_A3": 15.0, "from_the_nearest_Ir_site_A": 2.15, "Bader_charge_e": 0.22}, "over_the_lowest_form_eV": {"r²SCAN": 0.08}}, {"form": "C", "P": {"height_A": 0.13, "neighbours_A": {"N": [1.61]}, "next_atom_beyond_those_A": 2.15, "Voronoi_volume_A3": 11.9, "from_the_nearest_Ir_site_A": 1.71, "Bader_charge_e": 1.29}, "over_the_lowest_form_eV": {"r²SCAN": 1.42}}, {"form": "D", "P": {"height_A": 0.2, "neighbours_A": {"N": [1.62]}, "next_atom_beyond_those_A": 2.09, "Voronoi_volume_A3": 11.4, "from_the_nearest_Ir_site_A": 1.55, "Bader_charge_e": 1.35}, "over_the_lowest_form_eV": {"r²SCAN": 1.93}}, {"form": "E", "P": {"height_A": -0.28, "neighbours_A": {"N": [1.63]}, "next_atom_beyond_those_A": 2.17, "Voronoi_volume_A3": 12.4, "from_the_nearest_Ir_site_A": 1.06, "Bader_charge_e": 1.25}, "Ir_atom_farthest_off_a_site": {"height_A": -1.31, "neighbours_A": {"P": [2.17], "Ir": [2.36, 2.43, 2.54, 2.64, 2.69, 2.7]}, "next_atom_beyond_those_A": 3.21, "Voronoi_volume_A3": 14.4, "from_the_nearest_Ir_site_A": 1.35}, "P_to_that_A": 2.17, "host_atoms_well_off_their_sites": 2, "over_the_lowest_form_eV": {"r²SCAN": 2.1}}], "lowest_form_over_the_lowest_state_of_P_here_eV": {"r²SCAN": 0.0, "PBEsol": 0.0, "RPBE": 0.0}, "main_hops": [{"hop": 1, "between_forms": ["B", "C"], "atoms_that_move_A": [["P", 2.63]], "P_at_the_top": {"height_A": 0.09, "neighbours_A": {"N": [1.58]}, "next_atom_beyond_those_A": 2.08, "Voronoi_volume_A3": 12.2, "Bader_charge_e": 1.36}, "top_over_its_two_ends_eV": {"r²SCAN": [2.15, 0.81]}, "top_over_the_lowest_form_eV": {"r²SCAN": 2.23}}, {"hop": 2, "between_forms": ["E", "D"], "atoms_that_move_A": [["Ir", 1.4], ["P", 0.97]], "P_at_the_top": {"height_A": 0.13, "neighbours_A": {"N": [1.59]}, "next_atom_beyond_those_A": 2.08, "Voronoi_volume_A3": 11.7, "Bader_charge_e": 1.37}, "top_over_its_two_ends_eV": {"r²SCAN": [0.32, 0.48]}, "top_over_the_lowest_form_eV": {"r²SCAN": 2.42}}], "lowest_route_along_[-101]": {"hops_in_a_repeat": 16, "repeat_A": {"[-101]": 6.8, "[1-21]": 11.77}, "highest_hop": 2, "migration_barrier_eV": {"r²SCAN": 2.42, "PBEsol": 2.71, "RPBE": 2.23}}, "lowest_route_along_[1-21]": {"hops_in_a_repeat": 16, "repeat_A": {"[-101]": 6.8, "[1-21]": 11.77}, "highest_hop": 2, "migration_barrier_eV": {"r²SCAN": 2.42, "PBEsol": 2.71, "RPBE": 2.23}}}], "result": {"in the perfect crystal": {"carried_in_r²SCAN_by": "P in place of Ir, with one Ir vacancy", "activation_energy_eV": {"r²SCAN": 2.13, "PBEsol": 2.59, "RPBE": 2.06}}, "along [-101]": {"carried_in_r²SCAN_by": "P as an interstitial, or on a site beside an interstitial Ir atom", "activation_energy_eV": {"r²SCAN": 2.42, "PBEsol": 2.71, "RPBE": 2.23}}, "along [1-21]": {"carried_in_r²SCAN_by": "P as an interstitial, or on a site beside an interstitial Ir atom", "activation_energy_eV": {"r²SCAN": 2.42, "PBEsol": 2.71, "RPBE": 2.23}}, "segregation_energy_eV_negative_if_bound": {"r²SCAN": -2.35, "PBEsol": -2.23, "RPBE": -2.09}, "easiest_top_over_the_lowest_state_in_the_perfect_crystal_eV": {"r²SCAN": 0.06, "PBEsol": 0.47, "RPBE": 0.14}, "easiest_direction_less_the_perfect_crystal_eV": {"r²SCAN": 0.29, "PBEsol": 0.12, "RPBE": 0.17}, "agreement": "The methods agree on the sign. In r²SCAN, PBEsol and RPBE the activation energy is higher along the interface. They span 0.17 eV, or 59% of the largest.", "with_the_segregation_energy_counted": {"about": "That difference plus the segregation energy is the change in the activation energy of the flux of P, while it's dilute and in equilibrium with the perfect crystal. A strongly bound one soon fills its sites, and then gains less.", "easiest_direction_less_the_perfect_crystal_eV": {"r²SCAN": -2.07, "PBEsol": -2.11, "RPBE": -1.92}, "agreement": "The methods agree on the sign. In r²SCAN, PBEsol and RPBE that flux has a lower activation energy along the interface. They span 0.19 eV, or 9% of the largest."}, "log10_rates": {"about": "The common logarithm of (kT/h) exp(−E/kT), per second, with that activation energy as E. The prefactor is assumed, and entropies and correlation are left out, so it may be off by a few powers of ten.", "at_100_C": {"easiest direction": {"r²SCAN": -19.8, "PBEsol": -23.7, "RPBE": -17.2, "spread": 6.5}, "perfect crystal": {"r²SCAN": -15.9, "PBEsol": -22.1, "RPBE": -14.9, "spread": 7.2}}, "at_400_C": {"easiest direction": {"r²SCAN": -5.0, "PBEsol": -7.1, "RPBE": -3.5, "spread": 3.6}, "perfect crystal": {"r²SCAN": -2.8, "PBEsol": -6.2, "RPBE": -2.3, "spread": 3.9}}}}, "structures": {"of": "P as an interstitial, or on a site beside an interstitial Ir atom, at the interface, relaxed in r²SCAN", "cell_A": [[13.5935, 0.0, 0.0], [-6.7967, 11.7723, 0.0], [-0.6622, -0.2067, 22.9038]], "interface_at_z_A": 11.45, "symbols": "Si Si Si N N N N Si Si Si N N N N Si Si Si N N N N Si Si Si N N N N Si Si Si N N N N Si Si Si N N N N Ir Ir Ir Ir Ir Ir Ir Ir Ir Ir Ir Ir Ir Ir Ir Ir Ir Ir Ir Ir Ir Ir Ir Ir Ir Si Si Si N N N N Si Si Si N N N N Si Si Si N N N N Si Si Si N N N N Si Si Si N N N N Si Si Si N N N N Si Si Si N N N N Si Si Si N N N N Si Si Si N N N N Si Si Si N N N N Si Si Si N N N N Si Si Si N N N N Si Si Si N N N N Si Si Si N N N N Si Si Si N N N N Si Si Si N N N N Si Si Si N N N N Si Si Si N N N N Ir Ir Ir Ir Ir Ir Ir Ir Ir Ir Ir Ir Ir Ir Ir Ir Ir Ir Ir Ir Ir Ir Ir Ir Ir Ir Ir Ir Ir Ir Ir Ir Ir Ir Ir Ir Ir Ir Ir Ir Ir Ir Ir Ir Ir Ir Ir Ir Ir Ir Ir Ir Ir Ir Ir Ir Ir Ir Ir Ir Ir Ir Ir Ir Ir Ir Ir Ir Ir Ir Ir Ir Ir Ir Ir Ir Ir Ir Ir Ir Ir Ir Ir Ir Ir Ir Ir Ir Ir Ir Ir Ir Ir Ir Ir Ir Ir Ir Ir Ir P", "lowest_form_A": [[5.61, 6.45, 21.14], [5.18, 9.52, 21.12], [2.74, 7.61, 21.11], [4.51, 7.86, 21.19], [11.26, 1.14, 21.0], [6.98, 1.46, 20.96], [1.95, 9.21, 21.02], [-1.27, 10.36, 20.98], [5.24, 1.58, 21.0], [2.8, -0.15, 21.0], [4.52, 0.0, 20.96], [4.64, 4.96, 21.06], [0.15, 5.29, 21.01], [2.03, 1.41, 20.97], [-1.24, 2.53, 21.11], [-1.59, 5.54, 21.11], [9.57, 3.73, 21.11], [-2.28, 3.93, 21.22], [-2.25, 8.92, 20.96], [6.96, 9.41, 21.05], [8.92, 5.37, 21.01], [7.89, 1.44, 22.43], [1.34, 10.04, 22.41], [10.64, 0.28, 22.38], [8.87, -0.08, 22.37], [2.16, 6.59, 22.36], [6.79, 6.45, 22.38], [4.59, 10.53, 22.36], [1.22, 5.18, 22.38], [1.6, 2.21, 22.44], [4.23, 4.0, 22.45], [2.43, 3.82, 22.38], [-4.42, 10.78, 22.41], [-0.33, 10.41, 22.4], [4.72, 2.36, 22.41], [-5.6, 9.54, 22.44], [8.48, 6.34, 22.39], [-2.73, 8.15, 22.43], [-4.55, 8.06, 22.38], [9.01, 2.8, 22.5], [-0.15, 2.51, 22.5], [-2.12, 6.49, 22.5], [-5.7, 11.15, 1.58], [-0.18, 1.79, 1.44], [-1.62, 4.13, 1.64], [-2.97, 6.34, 1.38], [-4.31, 8.73, 1.58], [-3.0, 11.2, 1.44], [2.47, 1.74, 1.69], [0.95, 4.2, 1.37], [-0.32, 6.56, 1.46], [-1.6, 8.89, 1.68], [-0.25, 11.19, 1.43], [5.17, 1.8, 1.44], [3.69, 4.16, 1.59], [2.48, 6.6, 1.52], [1.13, 8.88, 1.57], [2.54, 11.29, 1.57], [7.84, 1.79, 1.68], [6.49, 4.16, 1.58], [5.15, 6.51, 1.66], [3.84, 8.86, 1.64], [5.26, 11.12, 1.53], [10.74, 1.87, 1.39], [9.22, 4.05, 1.47], [7.77, 6.46, 1.53], [6.52, 8.82, 1.66], [5.79, 6.31, 12.46], [5.25, 9.54, 12.45], [3.26, 6.94, 12.52], [4.81, 7.84, 12.48], [11.62, 1.04, 12.5], [6.66, 1.13, 12.61], [2.19, 9.65, 11.98], [-0.94, 11.28, 12.4], [5.12, 2.06, 12.42], [-4.18, 11.61, 12.43], [4.28, 0.45, 12.46], [4.25, 5.43, 12.65], [0.23, 5.98, 12.57], [1.64, 1.25, 12.5], [-1.24, 2.59, 12.48], [-2.69, 5.4, 12.54], [9.08, 3.59, 12.42], [-2.68, 3.64, 12.49], [-2.05, 8.18, 12.45], [7.0, 9.38, 12.38], [9.12, 5.38, 12.61], [7.9, 1.34, 13.87], [1.59, 10.2, 13.66], [10.87, 0.2, 13.77], [9.07, 0.04, 13.7], [2.31, 6.78, 13.96], [6.64, 6.3, 13.95], [4.73, 10.35, 13.89], [1.14, 5.47, 13.9], [1.41, 2.34, 13.79], [3.86, 4.27, 13.91], [2.13, 3.99, 13.73], [-4.51, 10.69, 13.88], [-0.2, 10.39, 13.76], [4.72, 2.74, 13.94], [-5.58, 9.33, 13.79], [8.36, 6.26, 13.92], [-2.84, 7.92, 13.92], [-4.58, 7.88, 13.81], [8.75, 2.86, 13.94], [-0.3, 2.69, 13.94], [-2.31, 6.24, 14.03], [5.56, 6.42, 15.35], [5.26, 9.49, 15.3], [2.78, 7.71, 15.31], [4.55, 7.87, 15.28], [11.31, 1.03, 15.27], [6.94, 1.4, 15.33], [2.02, 9.31, 15.17], [-1.23, 10.34, 15.2], [5.2, 1.69, 15.29], [-4.06, 11.63, 15.26], [4.51, 0.04, 15.18], [4.45, 5.05, 15.36], [0.15, 5.43, 15.34], [1.98, 1.48, 15.25], [-1.29, 2.48, 15.33], [-1.63, 5.46, 15.38], [9.44, 3.72, 15.33], [-2.38, 3.86, 15.33], [-2.25, 8.86, 15.26], [7.02, 9.32, 15.26], [8.8, 5.36, 15.35], [7.97, 1.42, 16.74], [1.52, 10.16, 16.65], [10.8, 0.19, 16.71], [9.03, 0.0, 16.68], [2.22, 6.86, 16.74], [6.55, 6.41, 16.78], [4.75, 10.35, 16.74], [1.19, 5.41, 16.74], [1.5, 2.33, 16.7], [3.99, 4.15, 16.77], [2.22, 3.96, 16.72], [-4.56, 10.76, 16.7], [-0.25, 10.31, 16.66], [4.73, 2.53, 16.74], [-5.59, 9.3, 16.71], [8.32, 6.24, 16.77], [-2.78, 8.03, 16.73], [-4.55, 7.86, 16.72], [8.98, 2.88, 16.77], [-0.27, 2.49, 16.75], [-2.07, 6.4, 16.79], [5.55, 6.44, 18.22], [5.23, 9.49, 18.19], [2.74, 7.68, 18.19], [4.51, 7.87, 18.2], [11.31, 1.05, 18.15], [6.99, 1.45, 18.17], [2.0, 9.3, 18.11], [-1.24, 10.34, 18.11], [5.22, 1.63, 18.16], [-4.06, 11.6, 18.14], [4.51, 0.01, 18.11], [4.52, 4.99, 18.2], [0.2, 5.4, 18.18], [2.0, 1.46, 18.14], [-1.25, 2.49, 18.2], [-1.57, 5.55, 18.22], [9.53, 3.74, 18.2], [-2.29, 3.93, 18.23], [-2.27, 8.89, 18.14], [7.0, 9.32, 18.16], [8.8, 5.36, 18.19], [8.01, 1.44, 19.58], [1.52, 10.14, 19.57], [10.81, 0.2, 19.59], [9.05, 0.0, 19.61], [2.25, 6.81, 19.61], [6.56, 6.44, 19.64], [4.73, 10.35, 19.62], [1.2, 5.38, 19.6], [1.52, 2.32, 19.58], [4.03, 4.12, 19.63], [2.25, 3.94, 19.64], [-4.56, 10.74, 19.57], [-0.24, 10.33, 19.55], [4.74, 2.5, 19.59], [-5.61, 9.32, 19.61], [8.32, 6.23, 19.62], [-2.79, 8.04, 19.58], [-4.56, 7.86, 19.63], [9.04, 2.89, 19.64], [-0.26, 2.48, 19.63], [-2.05, 6.42, 19.65], [-4.33, 10.39, 3.74], [1.08, 0.99, 3.8], [-0.26, 3.34, 3.78], [-1.62, 5.7, 3.79], [-2.97, 8.03, 3.8], [-1.62, 10.47, 3.74], [3.86, 0.97, 3.74], [2.43, 3.34, 3.83], [1.07, 5.7, 3.63], [-0.25, 8.05, 3.77], [1.11, 10.45, 3.73], [6.5, 0.97, 3.74], [5.15, 3.34, 3.75], [3.78, 5.71, 3.78], [2.43, 8.07, 3.77], [3.85, 10.45, 3.75], [9.27, 1.03, 3.8], [7.9, 3.37, 3.78], [6.53, 5.68, 3.78], [5.17, 8.06, 3.82], [6.55, 10.42, 3.8], [11.98, 1.03, 3.64], [10.62, 3.36, 3.8], [9.28, 5.69, 3.65], [7.91, 8.02, 3.77], [-2.99, 9.63, 5.94], [2.44, 0.21, 5.99], [1.08, 2.55, 6.0], [-0.24, 4.9, 5.96], [-1.61, 7.25, 5.96], [-0.26, 9.64, 5.95], [5.17, 0.22, 5.99], [3.81, 2.56, 5.98], [2.45, 4.93, 5.96], [1.12, 7.27, 5.97], [2.48, 9.66, 5.92], [7.9, 0.21, 5.94], [6.55, 2.57, 5.97], [5.15, 4.9, 5.96], [3.8, 7.28, 6.01], [5.19, 9.63, 6.01], [10.64, 0.2, 5.97], [9.27, 2.58, 5.99], [7.89, 4.94, 5.98], [6.53, 7.26, 6.0], [-5.69, 9.63, 5.97], [-0.27, 0.2, 6.02], [-1.62, 2.54, 5.97], [-2.98, 4.93, 5.99], [-4.35, 7.26, 5.96], [-1.62, 8.85, 8.11], [-2.96, 11.18, 8.15], [2.46, 1.76, 8.22], [1.09, 4.15, 8.2], [-0.25, 6.48, 8.11], [1.14, 8.87, 8.08], [-0.22, 11.21, 8.18], [5.19, 1.78, 8.17], [3.81, 4.13, 8.18], [2.44, 6.49, 8.33], [3.8, 8.84, 8.18], [2.48, 11.2, 8.14], [7.91, 1.78, 8.16], [6.54, 4.13, 8.18], [5.17, 6.46, 8.18], [6.53, 8.84, 8.21], [5.18, 11.16, 8.32], [10.65, 1.78, 8.2], [9.26, 4.14, 8.19], [7.91, 6.51, 8.23], [-4.33, 8.82, 8.21], [-5.7, 11.21, 8.24], [-0.27, 1.76, 8.25], [-1.6, 4.15, 8.17], [-3.0, 6.5, 8.2], [-0.2, 8.08, 10.18], [-1.51, 10.4, 10.32], [3.89, 0.94, 10.34], [2.44, 3.34, 10.33], [1.03, 5.64, 10.49], [2.37, 8.01, 10.64], [1.17, 10.38, 10.37], [6.69, 1.0, 10.4], [5.21, 3.3, 10.43], [3.81, 5.57, 10.47], [5.1, 8.0, 10.33], [3.81, 10.36, 10.67], [9.29, 1.0, 10.31], [7.92, 3.33, 10.43], [6.54, 5.69, 10.39], [7.88, 8.1, 10.42], [6.59, 10.4, 10.49], [11.91, 0.93, 10.47], [10.67, 3.37, 10.35], [9.18, 5.76, 10.43], [-2.93, 8.17, 10.44], [-4.3, 10.44, 10.38], [1.16, 1.06, 10.48], [-0.25, 3.31, 10.45], [-1.7, 5.74, 10.42], [-0.82, 7.12, 12.02]], "top_of_the_easiest_route_A": [[5.61, 6.45, 21.14], [5.18, 9.52, 21.12], [2.74, 7.61, 21.11], [4.51, 7.86, 21.19], [11.26, 1.14, 21.0], [6.98, 1.46, 20.96], [1.95, 9.21, 21.02], [-1.27, 10.36, 20.98], [5.24, 1.58, 21.0], [2.8, -0.15, 21.0], [4.52, 0.0, 20.96], [4.64, 4.96, 21.06], [0.15, 5.29, 21.01], [2.03, 1.41, 20.97], [-1.24, 2.53, 21.11], [-1.59, 5.54, 21.11], [9.57, 3.73, 21.11], [-2.28, 3.93, 21.22], [-2.25, 8.92, 20.96], [6.96, 9.41, 21.05], [8.92, 5.37, 21.01], [7.89, 1.44, 22.43], [1.34, 10.04, 22.41], [10.64, 0.28, 22.38], [8.87, -0.08, 22.37], [2.16, 6.59, 22.36], [6.79, 6.45, 22.38], [4.59, 10.53, 22.36], [1.22, 5.18, 22.38], [1.6, 2.21, 22.44], [4.23, 4.0, 22.45], [2.43, 3.82, 22.38], [-4.42, 10.78, 22.41], [-0.33, 10.41, 22.4], [4.72, 2.36, 22.41], [-5.6, 9.54, 22.44], [8.48, 6.34, 22.39], [-2.73, 8.15, 22.43], [-4.55, 8.06, 22.38], [9.01, 2.8, 22.5], [-0.15, 2.51, 22.5], [-2.12, 6.49, 22.5], [-5.7, 11.15, 1.58], [-0.18, 1.79, 1.44], [-1.62, 4.13, 1.64], [-2.97, 6.34, 1.38], [-4.31, 8.73, 1.58], [-3.0, 11.2, 1.44], [2.47, 1.74, 1.69], [0.95, 4.2, 1.37], [-0.32, 6.56, 1.46], [-1.6, 8.89, 1.68], [-0.25, 11.19, 1.43], [5.17, 1.8, 1.44], [3.69, 4.16, 1.59], [2.48, 6.6, 1.52], [1.13, 8.88, 1.57], [2.54, 11.29, 1.57], [7.84, 1.79, 1.68], [6.49, 4.16, 1.58], [5.15, 6.51, 1.66], [3.84, 8.86, 1.64], [5.26, 11.12, 1.53], [10.74, 1.87, 1.39], [9.22, 4.05, 1.47], [7.77, 6.46, 1.53], [6.52, 8.82, 1.66], [5.68, 6.35, 12.57], [5.23, 9.53, 12.44], [3.16, 6.9, 12.51], [4.72, 7.84, 12.49], [11.52, 1.11, 12.51], [6.79, 1.33, 12.54], [2.16, 9.67, 11.97], [-1.46, 10.4, 12.45], [5.16, 1.83, 12.43], [-4.22, 11.54, 12.45], [4.3, 0.2, 12.49], [4.21, 5.4, 12.7], [0.13, 5.4, 12.52], [1.68, 1.23, 12.5], [-1.21, 2.58, 12.48], [-1.58, 5.53, 12.47], [9.38, 3.63, 12.54], [-2.45, 3.89, 12.48], [-2.38, 8.92, 12.52], [7.0, 9.28, 12.39], [8.78, 5.24, 12.96], [7.92, 1.37, 13.82], [1.52, 10.2, 13.64], [10.83, 0.21, 13.79], [9.05, 0.02, 13.7], [2.19, 6.75, 13.92], [6.57, 6.37, 14.04], [4.75, 10.36, 13.89], [1.12, 5.33, 13.88], [1.43, 2.29, 13.82], [3.88, 4.18, 13.92], [2.17, 3.9, 13.79], [-4.59, 10.68, 13.91], [-0.27, 10.32, 13.75], [4.69, 2.64, 13.9], [-5.61, 9.29, 13.84], [8.31, 6.29, 14.19], [-2.84, 8.01, 13.86], [-4.6, 7.85, 13.9], [8.96, 2.79, 13.98], [-0.27, 2.61, 13.94], [-2.13, 6.4, 13.9], [5.49, 6.42, 15.41], [5.21, 9.48, 15.31], [2.69, 7.69, 15.28], [4.46, 7.86, 15.29], [11.3, 1.04, 15.28], [6.96, 1.43, 15.3], [1.98, 9.31, 15.15], [-1.25, 10.32, 15.24], [5.2, 1.65, 15.28], [-4.08, 11.6, 15.29], [4.49, 0.01, 15.22], [4.45, 5.0, 15.37], [0.15, 5.38, 15.33], [1.97, 1.44, 15.28], [-1.29, 2.5, 15.33], [-1.61, 5.54, 15.33], [9.5, 3.71, 15.38], [-2.34, 3.92, 15.31], [-2.29, 8.88, 15.3], [6.97, 9.28, 15.29], [8.8, 5.34, 15.52], [7.97, 1.42, 16.72], [1.51, 10.16, 16.64], [10.79, 0.19, 16.71], [9.02, -0.0, 16.68], [2.19, 6.85, 16.73], [6.52, 6.42, 16.82], [4.72, 10.34, 16.75], [1.17, 5.38, 16.74], [1.49, 2.31, 16.72], [3.98, 4.12, 16.78], [2.21, 3.94, 16.74], [-4.59, 10.74, 16.73], [-0.26, 10.31, 16.68], [4.72, 2.51, 16.74], [-5.62, 9.29, 16.74], [8.29, 6.24, 16.88], [-2.81, 8.04, 16.74], [-4.58, 7.85, 16.77], [9.01, 2.86, 16.8], [-0.28, 2.48, 16.76], [-2.08, 6.42, 16.77], [5.52, 6.43, 18.25], [5.21, 9.48, 18.2], [2.72, 7.68, 18.18], [4.48, 7.86, 18.22], [11.31, 1.04, 18.15], [6.99, 1.45, 18.16], [2.0, 9.29, 18.11], [-1.25, 10.34, 18.12], [5.22, 1.62, 18.16], [-4.06, 11.59, 18.15], [4.5, 0.0, 18.12], [4.5, 4.98, 18.21], [0.19, 5.39, 18.18], [1.99, 1.44, 18.15], [-1.26, 2.49, 18.2], [-1.58, 5.55, 18.21], [9.53, 3.74, 18.23], [-2.3, 3.93, 18.23], [-2.28, 8.89, 18.16], [6.98, 9.32, 18.18], [8.78, 5.34, 18.26], [8.01, 1.44, 19.58], [1.52, 10.14, 19.57], [10.81, 0.2, 19.59], [9.04, -0.0, 19.61], [2.24, 6.81, 19.61], [6.55, 6.44, 19.65], [4.72, 10.35, 19.62], [1.19, 5.38, 19.6], [1.51, 2.32, 19.58], [4.02, 4.11, 19.64], [2.24, 3.94, 19.65], [-4.56, 10.74, 19.58], [-0.24, 10.33, 19.56], [4.74, 2.49, 19.59], [-5.61, 9.32, 19.61], [8.3, 6.24, 19.65], [-2.79, 8.03, 19.59], [-4.57, 7.86, 19.65], [9.04, 2.88, 19.66], [-0.26, 2.48, 19.64], [-2.06, 6.42, 19.64], [-4.32, 10.4, 3.74], [1.08, 0.99, 3.8], [-0.24, 3.34, 3.78], [-1.6, 5.7, 3.76], [-2.96, 8.04, 3.79], [-1.62, 10.47, 3.73], [3.87, 0.98, 3.74], [2.44, 3.34, 3.83], [1.09, 5.69, 3.62], [-0.23, 8.06, 3.75], [1.12, 10.46, 3.73], [6.5, 0.98, 3.74], [5.15, 3.34, 3.75], [3.79, 5.71, 3.78], [2.45, 8.09, 3.76], [3.86, 10.46, 3.76], [9.29, 1.03, 3.79], [7.91, 3.37, 3.78], [6.53, 5.68, 3.78], [5.18, 8.07, 3.81], [6.56, 10.42, 3.8], [11.99, 1.03, 3.63], [10.63, 3.36, 3.79], [9.28, 5.69, 3.63], [7.91, 8.03, 3.76], [-2.97, 9.63, 5.94], [2.45, 0.21, 5.98], [1.1, 2.55, 6.01], [-0.21, 4.92, 5.94], [-1.54, 7.29, 5.89], [-0.24, 9.65, 5.93], [5.18, 0.22, 5.99], [3.82, 2.56, 5.98], [2.47, 4.94, 5.96], [1.15, 7.29, 5.95], [2.48, 9.65, 5.96], [7.92, 0.23, 5.92], [6.56, 2.57, 5.98], [5.16, 4.91, 5.97], [3.8, 7.29, 5.98], [5.2, 9.63, 6.02], [10.65, 0.21, 5.97], [9.28, 2.58, 5.97], [7.89, 4.93, 5.97], [6.54, 7.26, 6.0], [-5.68, 9.62, 5.98], [-0.26, 0.2, 6.02], [-1.6, 2.54, 5.96], [-2.96, 4.93, 5.93], [-4.36, 7.27, 5.91], [-1.59, 8.85, 8.1], [-2.96, 11.17, 8.14], [2.49, 1.74, 8.23], [1.12, 4.15, 8.19], [-0.2, 6.5, 8.09], [1.12, 8.86, 8.12], [-0.16, 11.27, 8.14], [5.2, 1.78, 8.19], [3.81, 4.14, 8.18], [2.44, 6.49, 8.33], [3.81, 8.84, 8.18], [2.5, 11.22, 8.15], [7.93, 1.82, 8.18], [6.54, 4.13, 8.19], [5.16, 6.48, 8.16], [6.54, 8.82, 8.23], [5.2, 11.16, 8.33], [10.67, 1.79, 8.19], [9.3, 4.14, 8.12], [7.91, 6.5, 8.15], [-4.32, 8.81, 8.22], [-5.69, 11.2, 8.22], [-0.25, 1.75, 8.25], [-1.56, 4.15, 8.12], [-2.9, 6.58, 7.97], [-0.24, 8.04, 10.26], [-1.45, 10.42, 10.18], [3.93, 0.89, 10.39], [2.45, 3.32, 10.33], [1.01, 5.62, 10.59], [2.31, 8.02, 10.66], [1.18, 10.42, 10.34], [6.74, 1.03, 10.45], [5.17, 3.26, 10.42], [3.74, 5.56, 10.5], [5.05, 8.01, 10.33], [3.8, 10.37, 10.67], [9.32, 1.04, 10.32], [8.05, 3.43, 10.51], [6.34, 5.7, 10.41], [7.92, 8.06, 10.59], [6.6, 10.36, 10.5], [11.93, 0.93, 10.48], [10.74, 3.43, 10.36], [9.54, 5.81, 10.09], [-2.87, 8.22, 10.61], [-4.33, 10.42, 10.35], [1.17, 1.03, 10.49], [-0.21, 3.26, 10.42], [-1.59, 5.85, 10.21], [8.1, 5.63, 11.58]]}, "run_times": ["search for forms and paths on the learned potential PET-MAD, 28 runs (107 to 294 atoms): 2 to 7,803 s each on 8 vCPUs (AMD EPYC, AMD EPYC 9755, Intel Xeon).", "search for forms and paths on the learned potential PET-MAD, 2 runs (292 to 294 atoms): 15,615 to 22,261 s each on 16 vCPUs (Intel Xeon).", "force constants on the learned potential PET-MAD, from which DFT's optimiser starts, 30 runs (292 to 294 atoms): 103 to 932 s each on 8 vCPUs (AMD EPYC, AMD EPYC 9755, Intel Xeon).", "r²SCAN relaxations of forms, paths and saddles in the DFT code, 38 runs (292 to 294 atoms): 25 to 650 s each on one H100.", "r²SCAN single point, with a search for lower electronic states, in the DFT code, 18 runs (108 to 294 atoms): 42 to 138 s each on one H100.", "PBEsol stresses of the perfect crystal, for its lattice, in the DFT code (1 atoms): 5 s on 16 vCPUs (AMD EPYC).", "PBEsol single point, with a search for lower electronic states, in the DFT code, 9 runs (107 to 294 atoms): 23 to 59 s each on one H100.", "RPBE stresses of the perfect crystal, for its lattice, in the DFT code (1 atoms): 5 s on 16 vCPUs (AMD EPYC).", "RPBE single point, with a search for lower electronic states, in the DFT code, 9 runs (107 to 294 atoms): 22 to 64 s each on one H100.", "r²SCAN single point, with a search for lower electronic states, in the DFT code, 2 runs (108 to 293 atoms): 49 to 99 s each on one H200.", "PBEsol single point, with a search for lower electronic states, in the DFT code, 2 runs (108 to 293 atoms): 20 to 51 s each on one H200.", "RPBE single point, with a search for lower electronic states, in the DFT code, 2 runs (108 to 293 atoms): 27 to 45 s each on one H200.", "r²SCAN relaxations of forms, paths and saddles in the DFT code, 3 runs (107 to 108 atoms): 422 to 1,919 s each on 8 vCPUs (Intel Xeon).", "r²SCAN single point, with a search for lower electronic states, in the DFT code, 2 runs (107 atoms): 363 to 620 s each on 16 vCPUs (AMD EPYC)."]}